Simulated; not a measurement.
{"formula": "Ni2CoBr6", "space_group": "C2/m", "property": "one free layer's structure and bands, and the energy to peel it off the crystal", "method": {"name": "r²SCAN+U+rVV10 (U = 2.4 eV on Ni and 2.3 eV on Co), with HSE06 for the gap that is marked so", "program": "dft", "known_error": "Layers with moments or a Hubbard U are all but untested against measurement, and in our tests of r²SCAN+rVV10 on others its exfoliation energies lay within the wide scatter of measurements for three crystals and 35% under the one measurement for a fourth, the gaps of 11 monolayers were on average a fifth narrower than tunnelling spectra give on a substrate (which itself narrows them), and the ionisation energies of three dichalcogenides were within 0.15 eV of the usual values on a substrate, so that with the narrow gaps their affinities came out 0.4 to 0.6 eV too large, while wide-gap BN's ionisation energy was 1.5 eV too small. Those tests were all without HSE06."}, "notes": ["Here k is in the reciprocal vectors of the layer's cell.", "The layer's gap and levels depend on the Hubbard U, and on the program: in our tests on three such layers, two programs' gaps differed by 0.03 to 0.5 eV.", "The layer's values leave out spin–orbit coupling.", "The free layer keeps the order of spins that it has within the crystal, though the crystal as a whole is antiferromagnetic, and no other was tried.", "The shortest contact between the crystal's layers is Br–Br.", "The layer was relaxed with about 14 Å of vacuum between its images, keeping its symmetry, and wasn't tested for distortions or unstable vibrations. Its cell is converged to about 0.3% by its stress, with any steps made between relaxations in fixed cells.", "The space group and the ground state are the bulk crystal's, as are the sizes of the errors in the later notes, though their warnings about the method hold for the layer too.", "The remaining notes are on the crystal's structure and ground state.", "In our tests on five chlorides and bromides, the gap in r²SCAN with a U was up to 1.5 eV too narrow.", "r²SCAN+U+rVV10 can choose the wrong magnetic order, or give one to a crystal that really has none."], "caution": "Some of these results are doubtful; see the notes after them.", "values": {"exfoliation_energy_meV_per_Å2": 14.2, "exfoliation_energy_meV_per_atom": 56, "layer_band_gap_eV": 2.5, "layer_gap_is_direct": false, "layer_least_direct_gap_within_one_spin_eV": 3.01, "layer_valence_top_at": "Γ", "layer_conduction_bottom_at": "a point near k = (0.25, −0.08)", "layer_band_gap_hse06_eV": 3.41, "layer_ionisation_energy_eV": 6.99, "layer_electron_affinity_eV": 4.49, "layer_magnetic_order": "ferromagnetic", "layer_net_moment_μB_per_formula_unit": 7.0, "layer_thickness_between_outermost_nuclei_Å": 2.89, "layer_strain_when_freed_percent": 0.0, "layer_spacing_in_the_crystal_Å": 6.11, "shortest_contact_between_layers_Å": 3.85}, "structure": {"free_layer": {"layer_group_in_its_standard_setting": "c2/m11", "cell": {"a": 3.684, "b": 9.766, "gamma": 100.87}, "columns": ["element", "x", "y", "height_Å", "moment_within_its_sphere_μB"], "atoms": [["Ni", 0.3325, 0.665, -0.002, 1.63], ["Ni", 0.6675, 0.335, 0.002, 1.63], ["Co", 0.0, 0.0, 0.0, 2.66], ["Br", 0.5574, 0.1149, -1.443, 0.12], ["Br", 0.8871, 0.7742, -1.437, 0.13], ["Br", 0.2223, 0.4446, -1.427, 0.14], ["Br", 0.7777, 0.5554, 1.427, 0.14], ["Br", 0.1129, 0.2258, 1.437, 0.13], ["Br", 0.4426, 0.8851, 1.443, 0.12]], "relaxed_in": "r²SCAN+U+rVV10 (U = 2.4 eV on Ni and 2.3 eV on Co)"}, "bulk_crystal": {"cell": {"a": 13.801, "b": 3.684, "c": 8.846, "beta": 106.12}, "sites": [["Ni", "4i", 0.3326, 0, 0.665], ["Co", "2a", 0, 0, 0], ["Br", "4i", 0.0347, 0, 0.3039], ["Br", "4i", 0.3001, 0, 0.3668], ["Br", "4i", 0.3641, 0, 0.9638]], "relaxed_in": "r²SCAN+U+rVV10 (U = 2.4 eV on Ni and 2.3 eV on Co)", "starting_structure": "a calculated one from the Alexandria database"}}, "ground_state": {"method": "r²SCAN+U+rVV10", "program": "dft", "energy_above_hull_meV_per_atom": 1, "magnetic_order": "antiferromagnetic"}, "notes_on_the_results": {"notes": ["The edges of the layer's gap belong to opposite spins.", "Where the edges lie is less sure than the gap, since other valleys may come close.", "In HSE06, by the DFT code, at the same positions and without spin–orbit coupling, the layer's gap is 3.41 eV. The crystal's gap in HSE06 is 3.42 eV.", "Its electrons with a Hubbard U keep the orbitals that they fill in the crystal."]}, "run_times": {"this_property": ["r²SCAN+U+rVV10 single point, 7 runs (18 atoms, 54 k-points, spin-polarised): 19 to 61 s each on 16 vCPUs (Intel Xeon), summing to 4.3 min.", "r²SCAN+U+rVV10 single point, 2 runs (9 atoms, 18 k-points, spin-polarised, cell with vacuum): 45 to 78 s each on 4 vCPUs (Intel Xeon).", "r²SCAN+U+rVV10 relaxation in a fixed cell, 3 runs (9 atoms, 18 k-points, spin-polarised, cell with vacuum): from 13 s to 26 s (both of those: 4 steps) on 16 vCPUs, summing to 59 s.", "r²SCAN+U+rVV10 single point with band energies, 2 runs (9 atoms, 18 k-points, bands at 35 k-points, spin-polarised, cell with vacuum): 22 to 36 s each on 16 vCPUs.", "HSE06 single point with band energies, 2 runs (spin-polarised): 42 s (9 atoms, 12 k-points, bands at 3 k-points) and 47 s (18 atoms, 24 k-points, bands at 4 k-points) on 16 vCPUs.", "Together these used 2.2 vCPU-hours."]}}